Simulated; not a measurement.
{"formula": "RbNi(SeO4)2", "space_group": "R-3", "property": "magnetic ground state among collinear orders", "method": {"name": "r²SCAN+U (U = 2.4 eV on Ni)", "program": "dft", "known_error": "On oxides and halides with a U in our tests, it told rightly whether a magnet has a net moment or is an antiferromagnet in 158 of 184, missed measured ordered moments by 0.3 μB on average, and gave an order to 10 of 11 that really have none. Its competing phases and elements may have used any of our builds. Put on one zero, their energies agreed within 0.13 meV per atom in nine of ten, but about one magnetic run in fifty ended in another state."}, "notes": ["The moments are spins alone, and a site's is that within a sphere whose radius is about 0.4 of its atom's shortest bond.", "A label such as O2 counts that element's sites, in the structure's order.", "In our tests on oxides, the gap in r²SCAN with a U missed measured ones by 0.5 eV on average, and was about as often too wide as too narrow.", "The nearest spins form triangles, whose three spins can't all be opposed. So a non-collinear order, which this search leaves out, may be lower."], "caution": "Some of these results are doubtful; see the notes after them.", "structure": {"cell": {"a": 4.875, "c": 25.963}, "sites": [["Rb", "3a", 0, 0, 0], ["Ni", "3b", 0, 0, 0.5], ["Se", "6c", 0, 0, 0.2311], ["O", "6c", 0, 0, 0.2935], ["O", "18f", 0.002, 0.3545, 0.1217]], "relaxed_in": "r²SCAN+U (U = 2.4 eV on Ni)", "starting_structure": "a calculated one from the Alexandria database"}, "values": {"magnetic_order": "antiferromagnetic", "kind_of_order_is_decided_in_this_method": false, "net_moment_μB_per_formula_unit": 0.0, "site_moments_μB": {"Ni": [1.1, -1.1], "O2": [0.04, -0.04]}, "list_of_orders_from_another_structure_or_filling": [{"order": "the ground state's order (spins opposed in all of the Ni–Ni pairs at 4.81 Å, all at 4.87 Å and none at 9.05 Å)", "energy_meV_per_magnetic_atom": -0.7}, {"order": "spins opposed in all of the Ni–Ni pairs at 4.81 Å, all at 4.87 Å and all at 9.05 Å", "energy_meV_per_magnetic_atom": -0.7}, {"order": "parallel spins", "energy_meV_per_magnetic_atom": 0}, {"order": "spins opposed in none of the Ni–Ni pairs at 4.81 Å, none at 4.87 Å and all at 9.05 Å", "energy_meV_per_magnetic_atom": 0.0}]}, "ground_state": {"method": "r²SCAN+U", "program": "dft", "energy_above_hull_meV_per_atom": 60}, "notes_on_the_results": {"notes": ["By their coarse meshes of k-points, the list's energies can be several meV off.", "The runs in the list of orders had another structure, spin state or filling of the orbitals than the ground state, so their energies don't measure the coupling of its spins.", "The lowest orders that were compared lie within 1 meV per magnetic atom of each other, so in this method the crystal would order only below about 10 K, if at all, unless other pairs of spins couple more strongly.", "The magnetic order is undecided, since the lowest states are too close to rank with confidence. One of them has a net moment of 1.0 μB per formula unit, and the values are for another. Spins are opposed in 2/3 of the Ni–Ni pairs at 4.88 Å. The spins form alternating (101) layers, 4.2 Å apart.", "This is the lowest state found from 14 collinear starts. The list's distances and energies, per Ni, are from rougher runs with fewer k-points, on one structure close to the final one. With the two compared states relaxed and with the full k-points, this state lies 0.7 meV per Ni below parallel spins. In the rougher runs, an opposed order at −0.7 meV per Ni has a gap in r²SCAN+U that is 0.14 eV wider than parallel spins'. The list leaves out further states, from 0.0 up.", "Parallel spins gain 124 meV per Ni on leaving the crystal's symmetry, under which the electrons share a degenerate level's orbitals equally. That comes from filling some of those orbitals rather than others, together with the distortion, and mostly from the filling if the atoms hardly move. The comparison of the orders allows for it.", "A distortion to a lower symmetry strains the crystal by up to 2.5% and shifts atoms by up to 0.08 Å, which is averaged out in the structure that is given. Before that averaging, Ni has 6 O (2 at 1.89, 2 at 1.90 and 2 at 2.08 Å).", "The electrons with a U may settle in several states, and this is the lowest that a search found in this cell. A run that starts from free atoms' orbitals, with high parallel spins, ends instead in another insulating state with moments of 2.1 μB. That lies 10 meV per atom above the lowest state that a search of the orbitals finds, with both on a starting guess that a learned potential had relaxed and DFT hadn't."]}}